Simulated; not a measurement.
{"series": "Ions by the loss of StBu from Si(StBu)X3, in the gas", "what_changes": "the ligand X", "about": "These values are gathered from the members' own records, and the series may have further members that aren't given here. A pair of members is compared in the methods that have both. The methods disagree on it if two put it in opposite orders, each by more than any stated margin, and it's otherwise too close to tell if one is within that margin. Signs are counted likewise. A percentage is null where the mean size is within the margin. Agreement between methods doesn't show that they're right.", "quantities": [{"quantity": "the threshold at 0 K of dissociative attachment, with the electron on what is lost, in eV", "methods_and_checks": ["A threshold is the least energy that an electron has to bring for the parts at rest, with no barrier or resonance calculated, and a negative one means that the step gives out energy. Single points in PySCF, in a triple-zeta basis with diffuse functions (quadruple zeta for CCSD(T)), on ωB97X-D3(BJ) structures, with a shared spin–orbit shift and, unless the value is vertical, zero-point energy. A member may never have been made. Each ion has the lowest form that any start reached. Other isomers weren't searched for, and may lie lower. Thresholds of attachment aren't checked against measurements."], "members": [{"member": "e⁻ + SiH3(StBu) → SiH3 + StBu⁻ (X = H)", "ωB97M-V": 1.61, "PBE0-D3(BJ)": 1.59, "r²SCAN-D4": 1.46, "B2GP-PLYP-D3(BJ)": 1.59, "CCSD(T)": 1.52}, {"member": "e⁻ + SiMe3(StBu) → SiMe3 + StBu⁻ (X = Me)", "ωB97M-V": 1.88, "PBE0-D3(BJ)": 1.8, "r²SCAN-D4": 1.68, "B2GP-PLYP-D3(BJ)": 1.84, "CCSD(T)": 1.8}, {"member": "e⁻ + SiF3(StBu) → SiF3 + StBu⁻ (X = F)", "ωB97M-V": 2.1, "PBE0-D3(BJ)": 2.03, "r²SCAN-D4": 1.94, "B2GP-PLYP-D3(BJ)": 2.04, "CCSD(T)": 2.02}, {"member": "e⁻ + SiCl3(StBu) → SiCl3 + StBu⁻ (X = Cl)", "ωB97M-V": 1.75, "PBE0-D3(BJ)": 1.71, "r²SCAN-D4": 1.57, "B2GP-PLYP-D3(BJ)": 1.74, "CCSD(T)": 1.71}, {"member": "e⁻ + Si(OMe)3(StBu) → Si(OMe)3 + StBu⁻ (X = OMe, methoxo)", "ωB97M-V": 2.11, "PBE0-D3(BJ)": 2.02, "r²SCAN-D4": 1.89, "B2GP-PLYP-D3(BJ)": 2.06}], "agreement": {"margin": 0.05, "all methods": {"on_each_member's_sign": {"agree": 5, "disagree": 0}, "on_each_pair's_order": {"agree": 9, "disagree": 0, "too_close_to_tell": 1}}, "PBE0-D3(BJ) against ωB97M-V": {"on_each_member's_sign": {"agree": 5, "disagree": 0}, "on_each_pair's_order": {"agree": 9, "disagree": 0, "too_close_to_tell": 1}, "mean_difference": -0.06, "mean_absolute_difference_as_percent_of_the_mean_size": 3.2, "mean_absolute_difference_in_changes_between_members_as_percent_of_their_mean_size": 13.3}, "r²SCAN-D4 against ωB97M-V": {"on_each_member's_sign": {"agree": 5, "disagree": 0}, "on_each_pair's_order": {"agree": 9, "disagree": 0, "too_close_to_tell": 1}, "mean_difference": -0.182, "mean_absolute_difference_as_percent_of_the_mean_size": 9.6, "mean_absolute_difference_in_changes_between_members_as_percent_of_their_mean_size": 13.3}, "B2GP-PLYP-D3(BJ) against ωB97M-V": {"on_each_member's_sign": {"agree": 5, "disagree": 0}, "on_each_pair's_order": {"agree": 9, "disagree": 0, "too_close_to_tell": 1}, "mean_difference": -0.036, "mean_absolute_difference_as_percent_of_the_mean_size": 1.9, "mean_absolute_difference_in_changes_between_members_as_percent_of_their_mean_size": 9.6}, "CCSD(T) against ωB97M-V": {"on_each_member's_sign": {"agree": 4, "disagree": 0}, "on_each_pair's_order": {"agree": 6, "disagree": 0}, "mean_difference": -0.0725, "mean_absolute_difference_as_percent_of_the_mean_size": 4.0, "mean_absolute_difference_in_changes_between_members_as_percent_of_their_mean_size": 9.4}}}, {"quantity": "the threshold at 0 K of dissociative ionisation, in eV", "methods_and_checks": ["A threshold is the least energy that an electron has to bring for the parts at rest, with no barrier or resonance calculated, and a negative one means that the step gives out energy. Single points in PySCF, in a triple-zeta basis with diffuse functions (quadruple zeta for CCSD(T)), on ωB97X-D3(BJ) structures, with a shared spin–orbit shift and, unless the value is vertical, zero-point energy. A member may never have been made. Each ion has the lowest form that any start reached. Other isomers weren't searched for, and may lie lower. The check that follows covers only the members that are marked as within it. On 16 measured thresholds of dissociative ionisation (of halomethanes, three hydrides and three carbonyls), ωB97M-V is off by a mean of 0.25 eV (2.1%), which passes the limit of 3% that was set beforehand, as do its trends."], "members": [{"member": "e⁻ + SiH3(StBu) → SiH3⁺ + StBu + 2 e⁻ (X = H)", "ωB97M-V": 11.62, "PBE0-D3(BJ)": 11.74, "r²SCAN-D4": 11.76, "B2GP-PLYP-D3(BJ)": 11.58, "CCSD(T)": 11.69}, {"member": "e⁻ + SiMe3(StBu) → SiMe3⁺ + StBu + 2 e⁻ (X = Me)", "ωB97M-V": 9.97, "PBE0-D3(BJ)": 9.96, "r²SCAN-D4": 9.93, "B2GP-PLYP-D3(BJ)": 9.97, "CCSD(T)": 10.13}, {"member": "e⁻ + SiF3(StBu) → SiF3⁺ + StBu + 2 e⁻ (X = F)", "ωB97M-V": 13.15, "PBE0-D3(BJ)": 13.19, "r²SCAN-D4": 13.14, "B2GP-PLYP-D3(BJ)": 13.12, "CCSD(T)": 13.17}, {"member": "e⁻ + SiCl3(StBu) → SiCl3⁺ + StBu + 2 e⁻ (X = Cl)", "ωB97M-V": 11.55, "PBE0-D3(BJ)": 11.58, "r²SCAN-D4": 11.5, "B2GP-PLYP-D3(BJ)": 11.55, "CCSD(T)": 11.61}, {"member": "e⁻ + Si(OMe)3(StBu) → Si(OMe)3⁺ + StBu + 2 e⁻ (X = OMe, methoxo)", "ωB97M-V": 10.11, "PBE0-D3(BJ)": 10.11, "r²SCAN-D4": 10.06, "B2GP-PLYP-D3(BJ)": 10.01}], "agreement": {"margin": 0.05, "all methods": {"on_each_member's_sign": {"agree": 5, "disagree": 0}, "on_each_pair's_order": {"agree": 8, "disagree": 0, "too_close_to_tell": 2}}, "PBE0-D3(BJ) against ωB97M-V": {"on_each_member's_sign": {"agree": 5, "disagree": 0}, "on_each_pair's_order": {"agree": 10, "disagree": 0}, "mean_difference": 0.036, "mean_absolute_difference_as_percent_of_the_mean_size": 0.4, "mean_absolute_difference_in_changes_between_members_as_percent_of_their_mean_size": 3.8}, "r²SCAN-D4 against ωB97M-V": {"on_each_member's_sign": {"agree": 5, "disagree": 0}, "on_each_pair's_order": {"agree": 10, "disagree": 0}, "mean_difference": -0.002, "mean_absolute_difference_as_percent_of_the_mean_size": 0.5, "mean_absolute_difference_in_changes_between_members_as_percent_of_their_mean_size": 5.3}, "B2GP-PLYP-D3(BJ) against ωB97M-V": {"on_each_member's_sign": {"agree": 5, "disagree": 0}, "on_each_pair's_order": {"agree": 8, "disagree": 0, "too_close_to_tell": 2}, "mean_difference": -0.034, "mean_absolute_difference_as_percent_of_the_mean_size": 0.3, "mean_absolute_difference_in_changes_between_members_as_percent_of_their_mean_size": 3.0}, "CCSD(T) against ωB97M-V": {"on_each_member's_sign": {"agree": 4, "disagree": 0}, "on_each_pair's_order": {"agree": 6, "disagree": 0}, "mean_difference": 0.0775, "mean_absolute_difference_as_percent_of_the_mean_size": 0.7, "mean_absolute_difference_in_changes_between_members_as_percent_of_their_mean_size": 4.5}}}, {"quantity": "the threshold at 0 K of dissociative attachment, with the electron on what remains, in eV", "methods_and_checks": ["A threshold is the least energy that an electron has to bring for the parts at rest, with no barrier or resonance calculated, and a negative one means that the step gives out energy. Single points in PySCF, in a triple-zeta basis with diffuse functions (quadruple zeta for CCSD(T)), on ωB97X-D3(BJ) structures, with a shared spin–orbit shift and, unless the value is vertical, zero-point energy. A member may never have been made. Each ion has the lowest form that any start reached. Other isomers weren't searched for, and may lie lower. Thresholds of attachment aren't checked against measurements."], "members": [{"member": "e⁻ + SiH3(StBu) → SiH3⁻ + StBu (X = H)", "ωB97M-V": 2.2, "PBE0-D3(BJ)": 2.2, "r²SCAN-D4": 2.15, "B2GP-PLYP-D3(BJ)": 2.32, "CCSD(T)": 2.22}, {"member": "e⁻ + SiMe3(StBu) → SiMe3⁻ + StBu (X = Me)", "ωB97M-V": 3.0, "PBE0-D3(BJ)": 3.01, "r²SCAN-D4": 2.95, "B2GP-PLYP-D3(BJ)": 3.03, "CCSD(T)": 2.96}, {"member": "e⁻ + SiF3(StBu) → SiF3⁻ + StBu (X = F)", "ωB97M-V": 1.6, "PBE0-D3(BJ)": 1.66, "r²SCAN-D4": 1.74, "B2GP-PLYP-D3(BJ)": 1.7, "CCSD(T)": 1.71}, {"member": "e⁻ + SiCl3(StBu) → SiCl3⁻ + StBu (X = Cl)", "ωB97M-V": 0.77, "PBE0-D3(BJ)": 0.84, "r²SCAN-D4": 0.83, "B2GP-PLYP-D3(BJ)": 0.87, "CCSD(T)": 0.86}, {"member": "e⁻ + Si(OMe)3(StBu) → Si(OMe)3⁻ + StBu (X = OMe, methoxo)", "ωB97M-V": 2.62, "PBE0-D3(BJ)": 2.64, "r²SCAN-D4": 2.62, "B2GP-PLYP-D3(BJ)": 2.74}], "agreement": {"margin": 0.05, "all methods": {"on_each_member's_sign": {"agree": 5, "disagree": 0}, "on_each_pair's_order": {"agree": 10, "disagree": 0}}, "PBE0-D3(BJ) against ωB97M-V": {"on_each_member's_sign": {"agree": 5, "disagree": 0}, "on_each_pair's_order": {"agree": 10, "disagree": 0}, "mean_difference": 0.032, "mean_absolute_difference_as_percent_of_the_mean_size": 1.6, "mean_absolute_difference_in_changes_between_members_as_percent_of_their_mean_size": 3.5}, "r²SCAN-D4 against ωB97M-V": {"on_each_member's_sign": {"agree": 5, "disagree": 0}, "on_each_pair's_order": {"agree": 10, "disagree": 0}, "mean_difference": 0.02, "mean_absolute_difference_as_percent_of_the_mean_size": 2.9, "mean_absolute_difference_in_changes_between_members_as_percent_of_their_mean_size": 8.9}, "B2GP-PLYP-D3(BJ) against ωB97M-V": {"on_each_member's_sign": {"agree": 5, "disagree": 0}, "on_each_pair's_order": {"agree": 10, "disagree": 0}, "mean_difference": 0.094, "mean_absolute_difference_as_percent_of_the_mean_size": 4.6, "mean_absolute_difference_in_changes_between_members_as_percent_of_their_mean_size": 3.6}, "CCSD(T) against ωB97M-V": {"on_each_member's_sign": {"agree": 4, "disagree": 0}, "on_each_pair's_order": {"agree": 6, "disagree": 0}, "mean_difference": 0.045, "mean_absolute_difference_as_percent_of_the_mean_size": 3.4, "mean_absolute_difference_in_changes_between_members_as_percent_of_their_mean_size": 7.1}}}]}